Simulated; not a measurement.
{"formula": "BaMgAg2", "space_group": "R-3m", "property": "optical response and colour of a metal", "method": {"name": "r²SCAN", "program": "dft", "known_error": "In our tests on 21 metals, its reflectance near 633 nm missed the measured one by 4 percentage points in the median, but by 19 to 28 in copper, TiN and AuAl₂, and in an earlier test by 38 in VN."}, "notes": ["The spectrum is that of independent particles, without local fields or spin–orbit coupling. The free electrons' damping isn't calculated, but taken as 0.1 eV. The transitions between bands are smeared by 0.1 eV, and their lifetimes, which would smooth peaks and dips, are left out.", "A reflectance is a flat surface's at normal incidence, and the colour is that of its mirror reflection in daylight. They and ε are means over polarisations. The film is free-standing and has that mean ε, and the sunlight is AM1.5G. The sphere is far smaller than the wavelength, and a value for a range is a mean over photon energy. The dip is the lowest clear local minimum from 390 to 750 nm, and its place is only rough.", "r²SCAN puts the filled d bands of Ag too high, so any transitions from them begin too low, in a true metal by some tenths of an eV.", "The lowest plasmon is taken as the first energy at which ε₁ rises through zero with an ε₂ under 2, or under 5 if that zero is sharp. The strongest peak of energy loss can lie far higher."], "values": {"unscreened_plasma_energy_of_free_electrons_eV": 4.94, "least_unscreened_plasma_energy_over_polarisations_eV": 3.42, "polarisation_of_plasmon_and_onset": "across c", "lowest_plasmon_eV": 7.67, "interband_onset_eV": null, "reflectance_percent": {"450 nm": 53, "550 nm": 66, "633 nm": 70, "650 nm": 70}, "permittivity_at_633_nm": {"ε1": -9.8, "ε2": 6.9}, "dip_in_reflectance": {"wavelength_nm": 400, "reflectance_percent": 43}, "interband_ε2": {"0.5 eV": 38, "0.75 eV": 30, "1 eV": 26, "1.25 eV": 18, "1.5 eV": 15, "2 eV": 6.2, "3 eV": 5.5, "5 eV": 3.1}, "plasmonic_quality_−ε1/ε2_at_633_nm": 1.4, "colour_CIELAB": {"L*": 85, "a*": -1, "b*": 12, "C*": 12}, "sunlight_absorbed_by_an_opaque_piece_percent": 32, "daylight_through_a_10_nm_film_percent": 55, "width_of_hyperbolic_range_eV": 0.0, "absorption_of_a_small_sphere_in_water_um2_per_um3": {"400 to 700 nm": 41, "700 to 1350 nm": 5.8}, "mean_interband_ε2_from_800_to_2500_nm": 24}, "structure": {"cell": {"a": 4.826, "c": 17.03}, "sites": [["Ba", "3a", 0, 0, 0], ["Mg", "3b", 0, 0, 0.5], ["Ag", "6c", 0, 0, 0.1962]], "relaxed_in": "r²SCAN", "starting_structure": "a calculated one from the Alexandria database"}, "ground_state": {"method": "r²SCAN", "program": "dft", "energy_above_hull_meV_per_atom": 5, "magnetic_order": "none"}, "notes_on_the_results": {"notes": ["The free electrons' plasma energy is 4.94 eV (5.5 across c and 3.4 along c). The plasmon is given for light polarised across c, where the crystal conducts best. That polarisation's ε₁ first rises through zero at 4.33 eV, but with an ε₂ of 2.2 that is too damped to count as a plasmon. With such a loss a zero counts only if its width is under a fifth of its energy, and this one's width is 1.38 eV. The lowest zero that is sharp, or has little loss, is the plasmon at 7.67 eV. By axis, the lowest plasmons are: 7.67 eV (a zero at 4.33 eV is too damped) across c and none under 8 eV (a zero at 2.27 eV is too damped) along c.", "Up to 8 eV, the mean ε₂ of the transitions between bands has local peaks of 5.9 at 3.2 eV and 3.7 at 5.5 eV. For light polarised across c, the ε₂ of the transitions between bands is already over 1 at 0.3 eV, the lowest energy that is looked at, so no onset is given. A clear window, in which it stays under 1 just above the plasmon, is looked for only where the plasmon lies under 5 eV.", "At 633 nm, by axis, ε is −14 + 5.9i across c and −2.1 + 8.9i along c. Depending on the polarisation, it reflects 82% across c and 46% along c, a contrast of 36 points.", "Between 0.5 and 5 eV, a small sphere of it in water absorbs with its most prominent peak at 3.66 eV, where its cross-section for each volume is 100 μm² per μm³ and ε is −2.2 + 2.6i for the polarisation that absorbs most. The sphere's plasmon needs ε₁ near −3.5 and a small ε₂.", "From 2.28 eV to 3.03 eV, ε₁ is negative for one polarisation and positive for another, and that is the widest of several such stretches. But to count as hyperbolic it has to be larger in size than ε₂ in both, and no such range is 0.05 eV wide. Within that stretch it comes nearest at 2.56 eV, where ε is −5.2 + 3.0i across c and 2.2 + 7.6i along c."]}, "run_times": {"this_property": ["r²SCAN single point with independent-particle optics (4 atoms, 675 k-points, 67 bands, k·p interpolation between the k-points): 60 s on 4 vCPUs (AMD EPYC)."]}}